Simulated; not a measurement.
{"formula": "Sr2Ag4SbAs3", "space_group": "P-4m2", "property": "electric field gradients and quadrupole couplings", "method": {"name": "r²SCAN", "program": "dft", "known_error": "In our tests on 74 crystals, 83 quadrupole couplings of various elements lay typically 10% from the measured ones, and within 25% four times in five, though small ones can be far off."}, "notes": ["The gradients are for atoms at rest. Vzz is the tensor's principal value of largest size. A coupling is the size of eQVzz/h, for the isotope's tabulated quadrupole moment Q (Stone, IAEA, INDC(NDS)-0833, 2021). A site's number counts its element's sites in the structure's order.", "Spin–orbit coupling is left out, which can move the gradients at and beside Sb. In our tests it moved some heavy elements' by next to nothing, and Bi's in Bi₂Se₃ by over half."], "caution": "Some of these results are doubtful; see the notes after them.", "structure": {"cell": {"a": 4.468, "c": 11.617}, "sites": [["Sr", "2g", 0, 0.5, 0.2305], ["Ag", "1a", 0, 0, 0], ["Ag", "1b", 0.5, 0.5, 0], ["Ag", "2g", 0, 0.5, 0.6453], ["Sb", "1c", 0.5, 0.5, 0.5], ["As", "1d", 0, 0, 0.5], ["As", "2g", 0, 0.5, 0.8641]], "relaxed_in": "r²SCAN", "starting_structure": "a calculated one from the Alexandria database"}, "values": {"sites": {"Sr": {"Vzz_1e21_V_per_m2": 2.44, "asymmetry": 0.06, "isotope": "87Sr", "quadrupole_coupling_size_MHz": 18.0, "highest_NQR_line_MHz": 2.99}, "Ag1": {"Vzz_1e21_V_per_m2": -0.91, "asymmetry": 0.0}, "Ag2": {"Vzz_1e21_V_per_m2": -0.99, "asymmetry": 0.0}, "Ag3": {"Vzz_1e21_V_per_m2": -8.36, "asymmetry": 0.12}, "Sb": {"Vzz_1e21_V_per_m2": -27.1, "asymmetry": 0.0, "isotope": "121Sb", "quadrupole_coupling_size_MHz": 355, "highest_NQR_line_MHz": 107}, "As1": {"Vzz_1e21_V_per_m2": -15.4, "asymmetry": 0.0, "Vzz_axis": "along c", "isotope": "75As", "quadrupole_coupling_size_MHz": 116, "highest_NQR_line_MHz": 57.9}, "As2": {"Vzz_1e21_V_per_m2": 4.98, "asymmetry": 0.17, "Vzz_axis": "along c (towards a neighbouring Ag)", "isotope": "75As", "quadrupole_coupling_size_MHz": 37.4, "highest_NQR_line_MHz": 18.8}}}, "ground_state": {"method": "r²SCAN", "program": "dft", "energy_above_hull_meV_per_atom": 62, "magnetic_order": "none"}, "notes_on_the_results": {"notes": ["By Löwdin's projections, As1's p orbital along the axis of Vzz holds 1.42 electrons, and the two across it 1.13 each on average; As2's p orbital along the axis of Vzz holds 1.35 electrons, and the two across it 1.40 each on average. These counts move charge from anions to cations, so they compare only between sites with like neighbours, and to about 0.03 electron. In our tests such counts followed large changes of a gradient, but not always those of about 10%.", "At Sr, Ag1, Ag2, Ag3 and Sb, a coarser mesh of k-points may change the gradient by up to a quarter, or by 0.04 × 10²¹ V/m² where it is small."]}, "run_times": {"this_property": ["r²SCAN single point with electric field gradients (10 atoms, 1,620 k-points): 26 s on 16 vCPUs (AMD EPYC).", "r²SCAN single point with electric field gradients (10 atoms, 784 k-points): 61 s on 4 vCPUs (AMD EPYC).", "r²SCAN single point (10 atoms, 384 k-points): 56 s on 4 vCPUs (AMD EPYC).", "Together these used 15 vCPU-minutes."]}}